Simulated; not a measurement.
{"formula": "Sr2PtSi3", "space_group": "Fmmm", "property": "Bader charges", "method": {"name": "r²SCAN, with Bader's analysis of the density", "program": "our DFT code", "known_error": "In our tests on over 100 crystals, our DFT code's and VASP's mean charges of an element differed by 0.01 e in the median, and by about 0.3 e at most, in perchlorates, where our DFT code's match a calculation with all the electrons."}, "notes": ["A Bader charge is not an oxidation state: in a salt it's usually smaller, and in an alloy it also counts how the atoms share the space.", "Our own script averages the atoms' charges, and gives any maximum of the density on a bond between two like atoms of a non-metal or metalloid to those atoms.", "Electrons between the atoms, as in an electride, count as an atom's unless the density has a maximum there.", "The values leave out spin–orbit coupling."], "values": {"mean_charges_e": {"Sr": 1.41, "Pt": -1.75, "Si": -0.36}, "mean_basin_volumes_Å3": {"Sr": 19.0, "Pt": 30.9, "Si": 23.2}}, "structure": {"cell": {"a": 8.276, "b": 9.339, "c": 14.334}, "sites": [["Sr", "8f", 0.25, 0.25, 0.25], ["Sr", "8h", 0, 0.2466, 0], ["Pt", "8i", 0, 0, 0.167], ["Si", "8i", 0, 0, 0.3328], ["Si", "16n", 0.2493, 0, 0.0839]], "relaxed_in": "r²SCAN", "starting_structure": "a calculated one from the Alexandria database"}, "ground_state": {"method": "r²SCAN", "program": "our DFT code", "energy_above_hull_meV_per_atom": 0, "magnetic_order": "none"}, "run_times": {"this_property": ["Our DFT code, r²SCAN single point with Bader charges (12 atoms, 360 k-points): 10 s on 16 vCPUs (AMD EPYC)."]}}